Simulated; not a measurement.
{"film": "amorphous InGaZnO₄", "defect": "one H in an oxygen vacancy", "series": "Single H atoms in oxygen vacancies in amorphous InGaZnO₄, from site to site", "method": "Plane-wave PAW DFT in our DFT code, at the one k-point (¼, ¼, ¼) and at the film's own fixed lattice. r²SCAN found the structures, with the middle of a smooth cutoff at 330 eV in the searches and then at 540 eV. HSE06, DD-PBE0 and HISS are single points at those structures, at 510 eV. DD-PBE0 has 1/ε∞ = 0.276 of exact exchange, by the film's calculated ε∞, and HISS is a double range-separated hybrid. An even number of electrons was relaxed without spin, and then tested for a lower magnetic state in r²SCAN, but in the hybrids only at saddles with a narrow gap. \"HSE06, relaxed\" is no single point, but has each structure converged again in HSE06. At each charge DFT relaxed starting structures about the site, and for a full shell that stayed there a learned potential proposed more. The lowest form at the site was taken, which needn't be the lowest in the cell. Where hops were searched, it then settled, step by step, into any lower minimum that it reaches with its electrons kept, either over less than 0.2 eV or, if that minimum is no hop away, by a way no higher than its lowest hop. Values are for the settled form unless they say otherwise. Only forms with the H on metal were searched, and a hydroxyl beside trapped electrons may lie lower. Further electrons count as the defect's if a metal within 4.2 Å of the H has a good share of them, so their trap may be a new bond beside it. Some starts at −1 moved metals or an O by 1 to 3 Å to make room for one, and how fast such a form arises is unknown. The learned potential followed up only the first round of those starts, and only where that gave a new or lower form. A formation energy has the Fermi level at the conduction edge, counts O from ½O₂ and H from ½H₂ at rest, and has Kumagai and Oba's correction for a charge's images. A level (q/q′) is the Fermi level at which those charges tie. Levels are counted from the same method's conduction edge in the perfect cell, with its atoms at rest, so a negative one is in the gap and a positive one in the band. That edge is at Γ, from a 2×2×2 mesh. Electrons that spread over more than a quarter of the atoms are the band's, and give no value. Atoms' shares and charges, lengths and harmonic wavenumbers are r²SCAN's. A free energy adds the ideal gas and three modes for each atom that comes or goes, and no other change in the film's vibrations or edges. To see whether the glass itself had relaxed, each full shell's form was undone, with any missing O put back in the best of up to 25 holes. A form one hop away wasn't, and may include such a gain. It's the end of one of the lowest few hops, and others may end lower. In, Ga and Zn count as bonded to O within 2.65, 2.35 and 2.5 Å, and to H within 2.45, 2.2 and 2.25. A bond to O is broken or made if it passes that by 0.15 Å on both sides. Coordinates are in Å from the O, the vacant site, the H or the middle of two H.", "film's_making": "The film is modelled by 8 cubic, periodic and stoichiometric cells of 168 atoms, with no surface and no hydrogen of their own. A learned potential cooled each from a melt, at 10 K/ps from 1,900 to 700 K, at no pressure. r²SCAN relaxed the cells to zero pressure, though a cube keeps a shear stress of about 1 GPa, and aged them: it put a vacancy (neutral, and +2) or a proton at each O, or a hydride beside each metal atom, relaxed, undid that and relaxed again, and kept any form that was over 0.04 eV lower with no O–O or metal–metal bond. A wider search can still find lower ones. A sputtered or ALD film isn't made so, and its structure may differ.", "known_errors": "At 34 sites r²SCAN's search was repeated with twice the effort and another seed. Of their 60 forms, 49 kept their energy within 0.05 eV. Seven came out lower, by up to 0.4 eV (about 30% of r²SCAN's gap), and four higher, by up to 0.75. Forms in five compositions were relaxed again in cells eight times as large, in r²SCAN at the lower cutoff and with no new search. Some bare vacancies then gave their electrons to the band, and fell by 0.4 to 1.5 eV (30% of r²SCAN's gap or more), so the small cell can hold forms that a film wouldn't. They were all three neutral ones whose filled level lay within 0.3 eV of the conduction edge, three of 13 from there to 0.7, and seven of nine at +1 within 0.6, but none of 13 deeper forms. With electrons kept at the defect, 39 levels moved by 0.05 eV (root mean square; 4% of that gap), and 81 formation energies by 0.06, but 20 others, in which more than five atoms move over 0.5 Å, by 0.18 (15%). At the same structures, 16 r²SCAN levels differed in VASP by 0.04 eV, and 40 formation energies by 0.07 (root mean squares; 3 and 5% of the gap). From each method's conduction edge, 29 levels lay on average 0.57 eV higher in r²SCAN than in the RPA with G₀W₀'s edge, and 0.40 higher in HSE06 (19 and 14% of G₀W₀'s gap). DD-PBE0's and HISS's differed from the RPA's by 2 and 5% of it (root mean squares), though their gaps are 17% wider. Those tests were made before starts that rearrange the film were added at −1. With about twice the starts, that form's energy then stayed within 0.05 eV at 11 of 16 sites, fell at two, by up to 0.7 eV (about half of r²SCAN's gap), and rose at three, by up to 0.5. In cells eight times as large, 20 forms with two electrons trapped beside one H were relaxed again too. Five of the nine whose filled level lay over r²SCAN's conduction edge or within 0.3 eV of it gave them to the band, but none of 11 deeper ones. With their electrons kept, their levels moved by 0.05 eV (root mean square; 3% of r²SCAN's gap). ", "lab_check": "We found no measured thermodynamic level or formation energy of this defect in an amorphous film, so those and their trends with composition are unchecked. In crystalline ZnO, r²SCAN makes H on an O site a shallow donor, as is observed. Five of hydrogen's harmonic wavenumbers in crystalline ZnO and In₂O₃ were 5.3% from measured ones in r²SCAN (root mean square, with the stretches' anharmonicity taken out), which just misses our bar of 5%. This defect's two were 8% low and 5% high. HSE06's gap of amorphous InGaZnO₄ is 21% under measured ones, and DD-PBE0's and HISS's are 8 to 9% over.", "cell": {"atoms": "In24 Ga24 Zn24 O96", "side_Å": 12.85, "film's_density_g/cm³": 5.84}, "site": "cell 7, site 117 (InGaZn), an O that was chosen at random, apart from its cell's others", "that_O_in_the_perfect_film": {"its_metals_(and_how_many_O_each_has)": "Ga at 1.82 Å (4 O), Zn at 2.01 Å (4 O), In at 2.11 Å (5 O)", "Bader_charge_e": -1.3, "electron's_potential_energy_over_the_mean_at_O_eV": -0.24, "atoms_within_3.5_Å_xyz": "O 0.00 0.00 0.00; Ga -0.12 -0.08 1.82; Zn 1.79 -0.23 -0.87; In -0.86 1.76 -0.79; Zn -0.53 -2.51 -1.33; O 1.36 -2.13 -1.53; O 1.14 0.97 2.58; O -1.77 0.51 2.42; O -0.39 1.35 -2.73; O 0.25 -1.76 2.57; O 3.08 0.66 0.25; O -2.93 1.15 -0.45; O -1.66 -1.47 -2.50"}, "cell's_gap_eV": {"r²SCAN": 1.25, "HSE06": 2.35, "DD-PBE0": 3.3, "HISS": 3.25, "HSE06, relaxed": 2.42}, "calculated_static_permittivity_in_the_correction": 13.1, "charges": [{"charge": "+1", "starting_structures": "28", "hydrogen_is": "H on metal", "hydrogen": [{"nearest_O_Å": 2.611, "its_metals": "Ga at 1.58 Å (3 O), In at 2.43 Å (4 O)", "Bader_charge_e": -0.44}], "from_the_chosen_site_Å": 0.36, "film's_change": {"furthest_move": "Zn by 0.87 Å", "move_over_0.5_Å": "2 Zn and 5 O", "bonds_broken": "1 In–O, 1 Ga–O and 3 Zn–O", "bonds_made": "1 In–O and 3 Zn–O"}, "atoms_within_3.5_Å_xyz": "H 0.00 0.00 0.00; Ga 0.06 0.03 1.58; In -0.87 1.95 -1.16; Zn 2.03 -0.01 -1.39; O 0.39 0.93 -2.41; O -1.56 0.61 2.27; O 1.44 -1.90 -1.53; O 1.28 1.18 2.27; O 0.50 -1.64 2.33; Zn -0.36 -2.51 -1.50; O -2.75 1.13 -0.62; O 3.21 0.79 -0.08; O -1.49 -1.42 -2.64; O -0.93 3.23 0.48", "H's_wavenumbers_cm⁻¹": [1818, 658, 579], "formation_energy_eV": {"r²SCAN": 3.24, "HSE06": 3.22, "DD-PBE0": 3.62, "HISS": 3.68, "HSE06, relaxed": 3.26}, "of_which_the_images'_correction_in_r²SCAN_eV": 0.09, "a_lower_form_one_hop_away": {"hop": "from H on metal to a hydroxyl", "barrier_in_r²SCAN_eV": 1.32, "formation_energy_eV": {"r²SCAN": 2.93, "HSE06": 2.78, "DD-PBE0": 3.19, "HISS": 3.33, "HSE06, relaxed": 2.78}}, "to_add_for_a_free_energy_eV": {"note": "Those two gases can't be in equilibrium together. In H₂, water sets a far lower potential for O, which wasn't calculated."}}, {"charge": "0", "starting_structures": "9, of which 5 gave electrons to the conduction band and 1 trapped their charge elsewhere in the film", "hydrogen_is": "H on metal", "hydrogen": [{"nearest_O_Å": 2.48, "its_metals": "Zn at 1.82 Å (3 O), In at 1.88 Å (3 O)", "Bader_charge_e": -0.43}], "trapped_electrons": {"of_the_highest_filled_level": "In with 3 O has 25% (and gains 0.56 e)"}, "from_the_chosen_site_Å": 0.77, "film's_change": {"furthest_move": "O by 4.38 Å", "move_over_0.5_Å": "2 O", "bonds_broken": "1 In–O and 3 Zn–O", "bonds_made": "2 Ga–O and 2 Zn–O"}, "trapped_electrons'_Kohn–Sham_level_eV": {"r²SCAN": 0.19, "HSE06": -0.25, "DD-PBE0": -1.05, "HISS": -0.66}, "formation_energy_eV": {"r²SCAN": 4.38, "HSE06": 4.26, "DD-PBE0": 4.31, "HISS": 4.62}}, {"charge": "−1", "starting_structures": "68, of which 34 gave electrons to the conduction band and 4 trapped their charge elsewhere in the film", "hydrogen_is": "H on metal", "hydrogen": [{"nearest_O_Å": 2.547, "its_metals": "Zn at 1.61 Å (3 O), Ga at 1.90 Å (5 O)", "Bader_charge_e": -0.48}], "trapped_electrons": {"of_the_highest_filled_level": "In with 3 O has 16% (and gains 0.64 e), Ga with 3 O has 15% (and gains 0.56 e)", "closest_of_those_metals": "In–Ga at 2.64 Å, against 3.28 in the perfect film"}, "from_the_chosen_site_Å": 2.23, "film's_change": {"furthest_move": "O by 0.90 Å", "move_over_0.5_Å": "1 O, 1 In and 1 Zn", "bonds_broken": "1 In–O and 1 Zn–O", "bonds_made": "1 Zn–O"}, "atoms_within_3.5_Å_xyz": "H 0.00 0.00 0.00; Zn 0.34 -0.29 -1.55; Ga 0.26 -1.27 1.39; O 1.01 0.38 2.31; O -1.04 -2.32 0.25; Ga 0.67 2.06 1.46; O 1.86 -1.94 0.60; O -1.46 -0.72 2.25; O 2.28 0.04 -1.85; O -0.86 0.60 -2.79; In -2.84 -1.35 0.62; O 0.29 -2.04 -2.52; O -3.22 0.64 0.01; Ga 2.79 -1.49 -0.90; In -2.60 1.36 -1.83; In 0.10 3.41 -0.74", "H's_wavenumbers_cm⁻¹": [1583, 877, 671], "trapped_electrons'_Kohn–Sham_level_eV": {"r²SCAN": -0.85, "HSE06": -1.58, "DD-PBE0": -2.45, "HISS": -2.22, "HSE06, relaxed": -1.56}, "formation_energy_eV": {"r²SCAN": 4.46, "HSE06": 4.13, "DD-PBE0": 3.76, "HISS": 4.15, "HSE06, relaxed": 4.1}, "of_which_the_images'_correction_in_r²SCAN_eV": 0.11, "to_add_for_a_free_energy_eV": {"for its H, against 0.05 bar of H₂": {"100 °C": 0.31}, "note": "Those two gases can't be in equilibrium together. In H₂, water sets a far lower potential for O, which wasn't calculated."}}], "level_(+1/−1)_from_the_conduction_edge_eV": {"r²SCAN": 0.61, "HSE06": 0.45, "DD-PBE0": 0.07, "HISS": 0.24, "HSE06, relaxed": 0.42}, "that_level_with_the_lower_forms_one_hop_away_eV": {"r²SCAN": 0.77, "HSE06": 0.68, "DD-PBE0": 0.28, "HISS": 0.41, "HSE06, relaxed": 0.66}, "stable_charge_at_the_conduction_edge,_before_any_hop": {"r²SCAN": "+1", "HSE06": "+1", "DD-PBE0": "+1", "HISS": "+1", "HSE06, relaxed": "+1"}, "those_methods_agree_on_it": true, "formation_energy_of_this_site's_vacancy_with_no_H,_before_any_settling_elsewhere,_by_charge_eV": {"+2": {"r²SCAN": 3.88, "HSE06": 3.91, "DD-PBE0": 4.72, "HISS": 4.74, "HSE06, relaxed": 3.99}, "0": {"r²SCAN": 3.69, "HSE06": 3.46, "DD-PBE0": 3.5, "HISS": 3.77, "HSE06, relaxed": 3.46}}, "energy_of_filling_it_from_H₂,_for_each_H,_with_electrons_at_the_conduction_edge_eV": {"from charge 0 to +1": {"r²SCAN": -0.45, "HSE06": -0.24, "DD-PBE0": 0.12, "HISS": -0.09, "HSE06, relaxed": -0.2}, "from charge +2 to +1": {"r²SCAN": -0.64, "HSE06": -0.7, "DD-PBE0": -1.1, "HISS": -1.06, "HSE06, relaxed": -0.73}}, "notes": ["At charge +1, the film doesn't go back once the defect is undone, but in r²SCAN stays 0.09 eV over where it began.", "At charge 0, in r²SCAN, HSE06 and relaxed HSE06, the highest filled level lies over the conduction edge or within 0.6 eV of it, so in a larger cell the band may take its electrons.", "At charge 0, relaxing in HSE06 led to another structure, with a move of 0.8 Å, so that has no value.", "At charge −1, a start whose charge was trapped further off, and so doesn't count as this defect's, lay 0.1 eV lower in the search."], "note_on_the_runs": "A run of rough relaxations has up to four, with the time of all and the steps of the longest.", "run_times": ["rough r²SCAN relaxations of a search, in our DFT code, 20 runs (168 atoms): 43 to 796 s each on 8 vCPUs (AMD EPYC).", "relaxations with a learned potential, and not DFT, 2 runs (168 atoms): 3 to 8 s each on one shared H100.", "rough r²SCAN relaxations of a search, in our DFT code, 25 runs (168 atoms): 96 to 1,533 s each on 4 vCPUs (AMD EPYC, Intel Xeon).", "r²SCAN relaxation and single point, in our DFT code, 4 runs (168 atoms): 226 to 299 s each on 8 vCPUs (AMD EPYC).", "single points in HSE06, DD-PBE0, HISS, with the search for lower states, in our DFT code, 2 runs (168 atoms): 38 s each on one H200.", "HSE06 relaxation and single point, in our DFT code, 2 runs (168 atoms): 23 to 26 s each on one H200.", "r²SCAN force constants by finite differences, in our DFT code, 3 runs (168 atoms): 167 to 245 s each on 8 vCPUs (AMD EPYC).", "single points in HSE06, DD-PBE0, HISS, with the search for lower states, in our DFT code, 2 runs (168 atoms): 41 to 153 s each on one H100.", "HSE06 relaxation and single point, in our DFT code, 2 runs (168 atoms): 27 to 73 s each on one H100.", "the molecule O₂ in each method, in our DFT code (2 atoms): 231 s on 8 vCPUs (AMD EPYC).", "the molecule H₂ in each method, in our DFT code (2 atoms): 114 s on 8 vCPUs (AMD EPYC).", "r²SCAN relaxation and single point, in our DFT code (168 atoms): 13 s on one H200.", "single points in r²SCAN, HSE06, DD-PBE0, HISS, with the search for lower states, in our DFT code (168 atoms): 134 s on one H200.", "single points in HSE06, with the search for lower states, in our DFT code (168 atoms): 43 s on one H200."]}